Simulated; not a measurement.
{"formula": "La2MgInN", "space_group": "P4/mmm", "property": "plasma frequency and Fermi velocity", "method": {"name": "r²SCAN", "program": "The DFT code and BoltzTraP2 26.3.1", "known_error": "In our tests on 28 metals, its plasma frequencies missed the measured ones by 13% in the median and were mostly too high, most of all in the magnets Fe and FeSn, at 1.7 and 2.6 times the measured."}, "notes": ["BoltzTraP2 interpolated the bands from 1055 irreducible k-points. The sums over the Fermi surface are at 300 K, without spin–orbit coupling. The plasma frequency is Drude's, unscreened. All electrons are taken to have one mean free path λ, which isn't calculated. Correlations that make electrons heavier are left out."], "structure": {"cell": {"a": 5.162, "c": 4.512}, "sites": [["La", "2e", 0, 0.5, 0.5], ["Mg", "1a", 0, 0, 0], ["In", "1c", 0.5, 0.5, 0], ["N", "1b", 0, 0, 0.5]], "relaxed_in": "r²SCAN", "starting_structure": "a calculated one from the Alexandria database"}, "values": {"plasma_frequency_eV": 2.16, "rms_fermi_velocity_1e5_m_per_s": 4.16, "resistivity_times_mean_free_path_1e-16_ohm_m2": 46.9, "lowest_plasma_frequency_eV": 2.08, "highest_plasma_frequency_eV": 2.29, "resistivity_times_mean_free_path_along_best_axis_1e-16_ohm_m2": 45.6, "resistivity_times_mean_free_path_along_worst_axis_1e-16_ohm_m2": 47.6}, "ground_state": {"method": "r²SCAN", "program": "dft", "energy_above_hull_meV_per_atom": 66, "magnetic_order": "none"}, "notes_on_the_results": {"notes": ["The plasma frequency is 2.08 eV in the ab plane and 2.29 along c, with a root mean square of 2.16. On their own k-mesh, these sums have 0.25 states per eV and atom at the Fermi level.", "The resistivity times λ is 47.6 × 10⁻¹⁶ Ω m² in the ab plane and 45.6 along c, with a harmonic mean of 46.9."]}, "run_times": {"this_property": ["r²SCAN single point with band energies, 5 runs (5 atoms, 360 k-points): from 8 s (bands at 70 k-points) to 19 s (bands at 320 k-points) on 4 vCPUs (AMD EPYC), summing to 70 s.", "r²SCAN single point with band energies, 2 runs (5 atoms, 360 k-points): 9 s (bands at 415 k-points) and 12 s (bands at 1,055 k-points) on 16 vCPUs (AMD EPYC).", "BoltzTraP2, band interpolation and Boltzmann transport, 4 runs (5 atoms, 3 bands): from 3 s (70 irreducible k-points) to 9 s (1,055 irreducible k-points) on 4 vCPUs (AMD EPYC), summing to 18 s.", "Together these used 11 vCPU-minutes."]}}